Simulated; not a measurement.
{"formula": "Ba2CeNiO5", "space_group": "Cmc2_1", "property": "relaxed structure and formation energy", "method": {"name": "r²SCAN+U (U = 1 eV on Ce and 2.4 eV on Ni)", "program": "dft", "known_error": "On oxides and halides of Ce and uranium in our tests, it missed measured formation enthalpies by 0.04 eV per atom on average."}, "notes": ["The hull is built from a list of measured and predicted phases of these elements, in the same method. Most of those were relaxed by a learned potential and then loosely by DFT, which in a few left the potential's cell as it was.", "The energies of the metals with a U, and of O₂, F₂ and Cl₂, each have a shift that is fitted to measured formation enthalpies.", "A label such as Ba1 counts that element's sites, in the structure's order.", "The formation energy is relative to bcc Ba, Ce's fitted energy, Ni's fitted energy and O₂'s fitted energy.", "Our list of phases has no other structure of this formula, so none was compared.", "Its gap is called direct or indirect in the zone of the magnetic cell, which is twice as large as the crystal's primitive cell and folds its bands.", "In our tests on oxides of divalent Mn or Ni, the gap in r²SCAN with a U was mostly too narrow, by up to 1.8 eV.", "r²SCAN+U can choose the wrong magnetic order, or give one to a crystal that really has none."], "caution": "Some of these results are doubtful; see the notes after them.", "values": {"formation_energy_eV_per_atom": -2.751, "energy_above_hull_meV_per_atom": 99, "band_gap_eV": 1.73, "gap_is_direct": true, "least_direct_gap_eV": 1.73, "density_g_per_cm3": 6.11, "volume_Å3_per_atom": 16.71, "magnetic_order": "antiferromagnetic", "kind_of_order_is_decided_in_this_method": true, "net_moment_μB_per_formula_unit": 0.0, "dimensions_of_bonding": 3, "is_polar": true, "nearest_neighbours_Å": {"Ni–O": 1.92, "Ce–O": 2.12, "Ba–O": 2.62}, "neighbours": {"Ba1": "8 O at 2.64 to 3.21 Å [1 more O at 3.72 Å]", "Ba2": "8 O at 2.62 to 3.23 Å [1 more O at 3.78 Å]", "Ce": "6 O at 2.12 to 2.34 Å [CeO₆ octahedron, uneven bonds, angles 76 to 105°]", "Ni": "4 O (1 at 1.92, 2 at 1.97 and 1 at 2.07 Å) [NiO₄, with angles of 96, 98, 110 and 136°]", "O1": "2 Ni at 1.97 Å (136° apart), 1 Ce at 2.33 Å and 2 Ba at 2.90 and 3.23 Å", "O2": "2 Ce at 2.30 Å (105° apart) and 3 Ba (1 at 2.82 and 2 at 2.94 Å)", "O3": "1 Ni at 2.07 Å, 2 Ce at 2.34 Å and 3 Ba (1 at 2.91 and 2 at 3.21 Å)", "O4": "1 Ce at 2.12 Å and 4 Ba (2 at 2.75 and 2 at 2.82 Å)", "O5": "1 Ni at 1.92 Å and 4 Ba (2 at 2.62 and 2 at 2.64 Å)"}, "shortest_distances_of_other_pairs_Å": {"Ce–Ni": 3.06, "Ba–Ni": 3.39, "Ba–Ce": 3.54, "Ba–Ba": 3.65, "Ce–Ce": 3.65, "Ni–Ni": 3.65}, "lowest_mixture_of_other_formulas": [{"formula": "Ba2CeO4", "space_group": "Pbam", "share_of_atoms": 0.778, "formation_energy_eV_per_atom": -3.311, "structure_is_by_analogy": true}, {"formula": "NiO", "space_group": "Fm-3m", "share_of_atoms": 0.222, "formation_energy_eV_per_atom": -1.234, "structure_is_from": "the Materials Project"}], "energy_above_that_mixture_meV_per_atom": 99}, "structure": {"cell": {"a": 3.648, "b": 14.733, "c": 11.193}, "sites": [["Ba", "4a", 0, 0.1016, 0], ["Ba", "4a", 0, 0.1281, 0.3587], ["Ce", "4a", 0, 0.1997, 0.6602], ["Ni", "4a", 0, 0.4549, 0.2428], ["O", "4a", 0, 0.0422, 0.6773], ["O", "4a", 0, 0.2913, 0.0352], ["O", "4a", 0, 0.3185, 0.2884], ["O", "4a", 0, 0.3428, 0.6783], ["O", "4a", 0, 0.5048, 0.4016]], "relaxed_in": "r²SCAN+U (U = 1 eV on Ce and 2.4 eV on Ni)", "before_relaxation": {"source": "a calculated one from the Alexandria database", "space_group": "Cmc2_1", "cell": {"a": 3.612, "b": 15.57, "c": 11.004}, "sites": [["Ba", "4a", 0, 0.1085, 0], ["Ba", "4a", 0, 0.1223, 0.3707], ["Ce", "4a", 0, 0.206, 0.6752], ["Ni", "4a", 0, 0.4585, 0.2333], ["O", "4a", 0, 0.0464, 0.669], ["O", "4a", 0, 0.2942, 0.0467], ["O", "4a", 0, 0.3056, 0.3044], ["O", "4a", 0, 0.3426, 0.6808], ["O", "4a", 0, 0.4996, 0.3965]]}}, "notes_on_the_results": {"notes": ["DFT reaches this structure both by itself and after a learned potential has taken the relaxation's first steps. No distortion of lower symmetry was looked for, except any that an order of spins or orbitals brings, so the crystal may be unstable against one.", "Through its 8 O, Ba1 shares faces with 3 Ba, edges with 3 Ba, 3 Ce and 2 Ni, and corners with 4 Ba, 3 Ce and 2 Ni. Through its 8 O, Ba2 shares faces with 3 Ba, edges with 3 Ba, 3 Ce and 2 Ni, and corners with 4 Ba, 3 Ce and 1 Ni. Through its 6 O, Ce shares edges with 6 Ba, 2 Ce and 2 Ni, and corners with 6 Ba. Through its 4 O, Ni shares edges with 4 Ba and 2 Ce, and corners with 3 Ba and 2 Ni (Ni–O–Ni 136°).", "Occupations of the f and d shells' natural orbitals, out of 1 for each spin, with U = 1 eV on Ce and 2.4 eV on Ni: Ce, 0.14, 0.11, 0.08, 0.04 × 2, 0.03, 0.01 in both spins; Ni, majority 1.00, 0.99 × 4 and minority 0.99 × 3, 0.18, 0.14.", "The electrons with a U may settle in several states, and this is the lowest that a search found in this cell."]}, "run_times": {"relaxation_and_ground_state": ["The learned potential PET-OMat, first guess at the structure, which DFT may not use (18 atoms): 8 s on 4 vCPUs (AMD EPYC).", "r²SCAN+U single point, 15 runs: from 43 s (36 atoms, 8 k-points, spin-polarised, light settings) to 12 min (18 atoms, 40 k-points, spin-polarised) on 4 vCPUs (Intel Xeon), summing to 52 min.", "r²SCAN+U single point, 10 runs (spin-polarised): from 45 s (18 atoms, 96 k-points, light settings) to 15 min (72 atoms, 24 k-points, light settings) on 16 vCPUs (Intel Xeon), summing to 37 min.", "r²SCAN+U search for the lowest filling of the orbitals, 3 runs (spin-polarised, light settings): from 35 s (36 atoms, 4 k-points) to 6.2 min (18 atoms, 10 k-points) on 4 vCPUs (Intel Xeon), summing to 11 min.", "r²SCAN+U relaxation, 3 runs (spin-polarised): from 2.9 min (18 atoms, 20 k-points, 9 steps) to 20 min (36 atoms, 72 k-points, 7 steps) on 16 vCPUs (Intel Xeon), summing to 26 min.", "r²SCAN+U single point with band energies, 2 runs (36 atoms, 72 k-points, spin-polarised): 4.4 min (bands at 17 k-points) and 6.2 min (bands at 68 k-points) on 16 vCPUs (Intel Xeon).", "Together these used 24 vCPU-hours."]}}